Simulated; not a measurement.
{"formula": "K2CeThSe4", "space_group": "P2/m", "property": "band gap", "method": {"name": "HSE06, without phonons or spin–orbit coupling", "program": "dft", "known_error": "In our tests HSE06 left no gap in two magnets that are measured to have one of about 1 eV or more."}, "notes": ["The calculation keeps the crystal's symmetry, so it could miss a gap that needs orbitals or charges to order, or atoms to pair.", "The remaining notes are on the crystal's structure and ground state.", "r²SCAN leaves the 4f electron of trivalent Ce at the Fermi level, which can make an insulator a metal. A partly filled 4f shell has several states in r²SCAN, and a calculation can end in one that is up to 0.1 eV per atom above the lowest.", "r²SCAN+rVV10 can give a metal moments that are too large, or that the real one lacks, and can choose the wrong order."], "values": {"band_gap_eV": 0.0}, "structure": {"cell": {"a": 7.462, "b": 4.293, "c": 7.994, "beta": 107.98}, "sites": [["K", "1a", 0, 0, 0], ["K", "1e", 0.5, 0.5, 0], ["Ce", "1f", 0, 0.5, 0.5], ["Th", "1g", 0.5, 0, 0.5], ["Se", "2m", 0.2465, 0, 0.718], ["Se", "2n", 0.2659, 0.5, 0.2818]], "relaxed_in": "r²SCAN+rVV10", "starting_structure": "a calculated one from the Alexandria database"}, "ground_state": {"method": "r²SCAN+rVV10", "program": "dft", "energy_above_hull_meV_per_atom": 35, "band_gap_eV": 0.0, "band_gap_with_spin_orbit_eV": 0.0, "magnetic_order": "antiferromagnetic"}, "run_times": {"this_property": ["HSE06 single point with band energies, 2 runs (16 atoms, 32 k-points, bands at 11 k-points, spin-polarised): 23 to 37 min each on 32 vCPUs (Intel Xeon).", "PBEsol+U single point, 2 runs (16 atoms, 6 k-points, spin-polarised): 15 to 16 s each on 4 vCPUs (Intel Xeon).", "PBEsol+U search for the lowest filling of the orbitals (16 atoms, 6 k-points, spin-polarised, light settings): 82 s on 4 vCPUs (Intel Xeon).", "Together these used 32 vCPU-hours."]}}